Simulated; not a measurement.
{"formula": "Sr2AgIn", "space_group": "Fm-3m", "property": "orbital make-up of the electronic states", "method": {"name": "r²SCAN, with Löwdin's projections of the states", "program": "our DFT code", "known_error": "In our tests on 61 crystals, our DFT code and VASP agreed within 0.05 eV on a centre and 1 point on a share nine times in ten, but another choice of orbitals often changes a share by 10 to 60% of itself, and typically moves a centre by 0.1 eV, or by 0.3 for an early metal's d and 0.7 for a metal's p."}, "notes": ["Our DFT code projects the states on free atoms' orbitals, made orthogonal by Löwdin's method, and our own script averages over energy, so counts and shares are approximate.", "A shell's centre is the mean energy of the middle 80% of its filled states, over all its element's atoms, and its marks are the means around their 10% and 90% points. Its count includes its share of the bonds, so a formally empty shell has one too.", "Energies are from the Fermi level, and states are counted down to −12 eV, or −17 for In 5s and In 5p. A shell may have gaps between its marks, so its centre is a mean and needn't be a level. Weight in a distant band can pull a mark far out, and the centre too.", "Densities of states are of both spins, and are converged to about 5%, except beside narrow peaks and in dips. Those at the Fermi level are averaged over about 0.1 eV, so beside a steep edge they take in its tail.", "The rest of the states lies in shells that aren't named, such as most elements' outer s, or in no orbital, as between the atoms. Most metals' empty p shells aren't projected on, so their neighbours' counts and shares take in part of that weight.", "The empty d shell of Sr is projected on for the shares, and not for the counts.", "The d shell of Sr is wide enough to take in part of the neighbours' states, so its weight at the Fermi level can be too high.", "These states are calculated without spin–orbit coupling, which would split In 5p."], "values": {"filled_shells": {"Ag 4d": {"electrons_per_atom": 9.9, "centre_eV": -4.46, "lower_mark_eV": -4.5, "upper_mark_eV": -4.3}, "In 5s": {"electrons_per_atom": 1.6, "centre_eV": -5.16, "lower_mark_eV": -5.8, "upper_mark_eV": -3.0}, "In 5p": {"electrons_per_atom": 3.2, "centre_eV": -0.91, "lower_mark_eV": -2.8, "upper_mark_eV": -0.2}}, "states_at_the_fermi_level_per_eV_per_atom": 0.75, "mean_states_per_eV_per_atom_in_ranges_from_the_fermi_level": {"−1.5 to 0 eV": 0.62, "−0.3 to 0 eV": 0.77, "0 to 0.3 eV": 0.63, "0 to 1.5 eV": 0.42}, "shares_at_the_fermi_level_percent": {"In 5p": 51, "Sr 4d": 37, "Ag 4d": 2, "In 5s": 1, "the rest": 10}, "states_at_the_fermi_level_per_eV_per_atom_of_its_element": {"Sr 4d": 0.56, "Ag 4d": 0.063, "In 5s": 0.016, "In 5p": 1.52}}, "structure": {"cell": {"a": 7.981}, "sites": [["Sr", "8c", 0.25, 0.25, 0.25], ["Ag", "4a", 0, 0, 0], ["In", "4b", 0.5, 0.5, 0.5]], "relaxed_in": "r²SCAN", "starting_structure": "a calculated one from the Alexandria database"}, "ground_state": {"method": "r²SCAN", "program": "our DFT code", "energy_above_hull_meV_per_atom": 70, "magnetic_order": "none"}, "notes_on_the_results": {"notes": ["Within 1.5 eV of the Fermi level the density of states, per eV and atom and averaged over about 0.1 eV, is highest (1.00) at −0.55 eV. It stays above half of that from −0.88 to +0.53 eV. Within 1.5 eV of the Fermi level it is lowest (0.17) at +1.00 eV."]}, "run_times": {"this_property": ["Our DFT code, r²SCAN single point with density of states, 2 runs (4 atoms, 8×8×8 k-mesh, 14×14×14 k-mesh for the density of states): 18 to 30 s each on 4 vCPUs (Intel Xeon).", "Of these, the runs added for the analysis of the shells (methods run: r²SCAN) used 2.0 vCPU-minutes.", "Of these, the runs added for the analysis of the Fermi level (methods run: r²SCAN) used 72 vCPU-seconds.", "A calculation may also rest on runs that weren't added for it."]}}